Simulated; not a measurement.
{"step": "CHCHCCHO* + O* → CHCHCCO* + OH*", "face": "Ir(111)", "about": "Part of a network of reactions for the thermal atomic layer deposition of Ir on itself. The slab was cut from the crystal at rev-vdW-DF2's lattice (a = 3.859 Å), and is 11.1 Å thick, with its lowest 67% of atoms held. In rev-vdW-DF2's tests of this slab with Cl, CO and an adatom, a finer k-mesh than the energies' moved an energy of adsorption by up to 0.02 eV (1.0%), a wider cell (where the site was the same) by 0.05 eV (2.3%), and more held layers by 0.06 eV (2.9%), where the percentages are of those energies' mean size.", "method": "Plane-wave PAW DFT in our DFT code. rev-vdW-DF2 made the structures and vibrations, from starts that learned potentials proposed, and r²SCAN+rVV10, optB88-vdW and RPBE are single points on those structures. optB88-vdW is close kin to rev-vdW-DF2, so their agreement shows little, and RPBE has no dispersion, so it binds large fragments too weakly. A star marks what is adsorbed. Each fragment is alone in its cell on a clean face, where a film that grows is crowded and rough. Energies are electronic, with no zero-point energy unless they say so. The slab is Ir96, with its lowest 64 atoms held, in a cell of 1.03 nm² by 27.5 Å, with a dipole correction. Its k-mesh is 2×2 shifted for structures and 3×3 shifted for energies, which are extrapolated from a Gaussian smearing of 0.2 eV. Each energy had a search for lower electronic states. rev-vdW-DF2's also tested for a magnet, and the other methods have spin only where it found one. Wavenumbers are with the slab held still, so by the reduced mass the stretch of a bond to one of its atoms is too low, by up to about half where that atom is much the lighter. Reactants and products are each at their lowest found, and apart, from runs that aren't among those timed here. Atoms count as bonded within 1.22 times the sum of their covalent radii plus 0.1 Å, and hollows of different stacking aren't told apart.", "search": "The learned potential PET-MAD began 18 scans and 40 guesses with the bonds half made, and refined the lowest, which it also tried at 24 other places. Another learned potential climbed from 32 copies of the lowest tops. DFT tried 4 of the lowest paths, and a lower one may exist. Moves between sites and conformers are taken to be faster than the step. One calculator jumped between all these structures, which is the likely cause of any warning on its trajectory's energy.", "known_errors": ["Against 15 barriers of small molecules on Ru, Rh, Ir and NiAl, derived from measurements (three are those of functionals that match molecular beams, one of them RPBE), the mean absolute error was 0.41 eV (46% of the mean size) in rev-vdW-DF2, 0.50 (55%) in r²SCAN+rVV10, 0.35 (39%) in optB88-vdW and 0.16 (18%) in RPBE. On average rev-vdW-DF2 put the 7 from the gas 0.56 eV (77%) too low, the 5 splittings on the surface 0.29 eV (31%) too low and the 3 recombinations 0.28 eV (22%) too high. In rev-vdW-DF2, 29 differences between them of over 0.2 eV (0.87 on average) were 58% off, and 86% had the right sign. So rev-vdW-DF2 missed our pass mark (0.2 eV and 25%, with differences under 50% off and 85% right in sign). RPBE met it. Trends between faces are barely tested. No measured case had a halogen, a precursor or a large ligand, or was on Mo or a silicide.", "A random 162 steps were searched again on PET-MAD alone, about three times as hard and from another seed. In rev-vdW-DF2 its top was over 0.1 eV lower (about 14% of a typical barrier) in 24, and that much higher in 11. Only 10 of the lower ones were converged saddles that lead to the products, and those were at most 0.5 eV lower.", "As a test of the program alone, VASP made r²SCAN+rVV10 single points on the same structures for 1099 steps of smaller fragments without spin. Its barriers differed from our DFT code's by a mean 0.004 eV (0.6% of their mean size), and by at most 0.03."], "outcome": "The top is a saddle that was converged on DFT's forces, with a negative curvature along its mode. DFT relaxations from its two sides gave the structures before and after it. Those could stop at 0.05 eV/Å, so either may be a shelf and no true minimum.", "top_above_the_reactants_eV": {"rev-vdW-DF2": 1.91, "r²SCAN+rVV10": 2.06, "optB88-vdW": 1.97, "RPBE": 1.97, "range": "0.15 eV, 8% of their mean size (0.15 eV without RPBE)"}, "reaction_energy_eV": {"rev-vdW-DF2": 0.18, "r²SCAN+rVV10": 0.28, "optB88-vdW": 0.18, "RPBE": -0.03, "range": "0.31 eV, 185% of their mean size (0.10 eV without RPBE)", "signs": "too near zero to tell"}, "rates": {"about": "By transition-state theory, at kT/h over the highest in free energy of the top and the two sides, with no tunnelling, diffusion or count of equivalent paths. Where two fragments meet, a constant is per site, and is to be multiplied by both coverages. The adsorbate's atoms vibrate harmonically on a rigid slab, with imaginary modes and those under 50 cm⁻¹ raised to that, which understates the entropy of what is loosely bound.", "°C": [200, 300, 400], "forward": {"rev-vdW-DF2_zero_point_change_to_the_top_eV": -0.16, "rev-vdW-DF2_prefactor_over_the_top_at_300_°C_per_s": "9.2e+12", "log10_rate_constant_per_s": {"rev-vdW-DF2": [-5.7, -2.4, -0.1], "r²SCAN+rVV10": [-7.3, -3.7, -1.2], "optB88-vdW": [-6.4, -2.9, -0.5], "RPBE": [-6.3, -2.9, -0.5], "range": [1.6, 1.3, 1.1], "range_without_RPBE": [1.6, 1.3, 1.1]}}, "backward": {"rev-vdW-DF2_zero_point_change_to_the_top_eV": -0.14, "rev-vdW-DF2_prefactor_over_the_top_at_300_°C_per_s": "1.7e+12", "log10_rate_constant_per_s": {"rev-vdW-DF2": [-4.7, -1.8, 0.3], "r²SCAN+rVV10": [-5.2, -2.2, 0.0], "optB88-vdW": [-5.3, -2.2, -0.1], "RPBE": [-7.5, -4.1, -1.6], "range": [2.8, 2.3, 1.9], "range_without_RPBE": [0.6, 0.4, 0.4]}}}, "in_rev-vdW-DF2": {"apart": {"CHCHCCHO*": "C to 2 Ir (×2); C to 1 Ir (×2); O to 1 Ir", "O*": "O to 3 Ir", "CHCHCCO*": "C to 2 Ir (×2); C to 1 Ir (×2)", "OH*": "O to 2 Ir"}, "along_the_path": {"before": {"eV_against_the_top_on_the_structures_mesh": -1.81, "parting_C6–H7_Å": 1.1, "forming_H7–O9_Å": 3.67, "bonded": "C to 2 Ir (×2); C to 1 Ir; O to 1 Ir; O to 3 Ir"}, "top": {"eV_against_the_top_on_the_structures_mesh": 0.0, "parting_C6–H7_Å": 1.43, "forming_H7–O9_Å": 1.26, "bonded": "C to 2 Ir (×2); C to 1 Ir (×2); O to 1 Ir; O to 2 Ir"}, "after": {"eV_against_the_top_on_the_structures_mesh": -1.86, "parting_C6–H7_Å": 2.35, "forming_H7–O9_Å": 1.0, "bonded": "C to 2 Ir (×2); C to 1 Ir (×2); O to 2 Ir"}}, "at_the_top": {"bonds_to_the_slab_Å": {"C1–Ir(s)": [2.05, 2.19], "C3–Ir(s)": [2.2], "C5–Ir(s)": [2.05, 2.22], "C6–Ir(s)": [2.2], "O8–Ir(s)": [2.06], "O9–Ir(s)": [2.07, 2.09]}, "own_bonds_Å": {"C1–H2": 1.1, "C1–C3": 1.44, "C3–H4": 1.1, "C3–C5": 1.45, "C5–C6": 1.47, "C6–O8": 1.31}, "bader_charge_e": -1.29, "bader_charges_e": {"C1": -0.22, "H2": 0.07, "C3": -0.06, "H4": 0.07, "C5": -0.2, "C6": 0.45, "H7": 0.41, "O8": -0.98, "O9": -0.83}, "work_function_eV": {"clean": 5.75, "with_it": 5.41}, "d_band_centre_of_the_bonded_atoms_when_clean_eV": -2.13, "largest_move_of_a_slab_atom_Å": 0.19, "wavenumbers_cm-1": "1631i 177 188 262 269 309 338 379 421 436 477 485 491 566 649 817 901 907 1068 1139 1176 1196 1213 1341 1345 2987 3022", "structure_Å": "C1 0.00 0.00 1.74; H2 0.14 0.89 2.37; C3 -1.09 -0.85 2.13; H4 -1.74 -0.54 2.95; C5 -1.21 -2.21 1.62; C6 -2.17 -3.26 1.98; H7 -3.59 -3.28 2.08; O8 -1.75 -4.51 2.02; O9 -4.72 -3.67 1.66; Ir(s) -1.48 -0.03 0.12; Ir(s) 1.28 -0.19 0.15; Ir(s) -2.71 -2.46 0.01; Ir(s) 0.02 -2.60 0.03; Ir(s) -1.42 -4.95 0.04; Ir(s) -4.24 -4.89 0.06; Ir(s) -5.51 -2.53 0.10"}}, "run_times": ["a search for a fragment's poses with the learned potential PET-MAD (104 atoms): 930 s on 16 vCPUs (AMD EPYC).", "a search for a step's saddles with the learned potential PET-MAD (105 atoms): 2,319 s on 16 vCPUs (AMD EPYC).", "rev-vdW-DF2 search for a saddle and its ends in our DFT code, with the learned potential PET-MAD choosing the steps, 2 runs (105 atoms): 1,128 to 2,473 s each on 16 vCPUs (AMD EPYC).", "rev-vdW-DF2 relaxation of a slab in our DFT code (96 atoms): 58 s on 16 vCPUs (AMD EPYC).", "rev-vdW-DF2 single point on a slab in our DFT code, with a search for lower electronic states, 3 runs (96 to 105 atoms): 30 to 678 s each on 16 vCPUs (AMD EPYC).", "r²SCAN+rVV10 single point on a slab in our DFT code, with a search for lower electronic states, 2 runs (96 to 105 atoms): 206 to 391 s each on 16 vCPUs (AMD EPYC).", "optB88-vdW single point on a slab in our DFT code, with a search for lower electronic states, 2 runs (96 to 105 atoms): 52 to 104 s each on 16 vCPUs (AMD EPYC).", "RPBE single point on a slab in our DFT code, with a search for lower electronic states, 2 runs (96 to 105 atoms): 39 to 91 s each on 16 vCPUs (AMD EPYC).", "searches for saddles and their ends with a learned potential, and not DFT (105 atoms): 28 s on one shared H100.", "rev-vdW-DF2 force constants of an adsorbate by finite differences in our DFT code, 2 runs (105 atoms): 853 to 1,202 s each on 16 vCPUs (AMD EPYC)."]}